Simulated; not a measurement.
{"formula": "Cs3CaSn2Br9", "space_group": "P-3m1", "property": "band gap", "method": {"name": "HSE06, without phonons or spin–orbit coupling, but for the values that name the coupling", "program": "dft", "known_error": "In our tests on 31 oxides and halides of Zn, Cd, Ga, In, Ge, Sn or Sb, HSE06's gap was nearly always narrower than the measured one, by 0.55 eV on average."}, "notes": ["The change that spin–orbit coupling makes to the gap is from HSE06 made self-consistent with it."], "structure": {"cell": {"a": 8.133, "c": 9.961}, "sites": [["Cs", "1a", 0, 0, 0], ["Cs", "2d", "1/3", "2/3", 0.3362], ["Ca", "1b", 0, 0, 0.5], ["Sn", "2d", "1/3", "2/3", 0.8321], ["Br", "3e", 0.5, 0, 0], ["Br", "6i", 0.1641, 0.8359, 0.6639]], "relaxed_in": "r²SCAN+rVV10", "starting_structure": "a calculated one from the Alexandria database"}, "values": {"band_gap_eV": 2.63, "gap_type": "direct", "valence_top_at": "Γ", "conduction_bottom_at": "Γ", "least_direct_gap_eV": 2.63, "band_gap_with_spin_orbit_eV": 2.48, "least_direct_gap_with_spin_orbit_eV": 2.48}, "ground_state": {"method": "r²SCAN+rVV10", "program": "dft", "energy_above_hull_meV_per_atom": 18, "band_gap_eV": 2.28, "band_gap_with_spin_orbit_eV": 2.13, "magnetic_order": "none"}, "run_times": {"this_property": ["HSE06 single point with band energies (15 atoms, 18 k-points, bands at 1 k-point): 27 s on 16 vCPUs (Intel Xeon).", "HSE06 single point (15 atoms, 9 k-points): 23 s on 16 vCPUs (Intel Xeon).", "HSE06+SOC single point (15 atoms, 9 k-points): 50 s on 16 vCPUs (Intel Xeon).", "Together these used 27 vCPU-minutes."]}}